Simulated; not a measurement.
{"formula": "LiInW2O8", "space_group": "C2/c", "property": "phonon spectrum", "method": {"name": "harmonic phonons by finite displacements in r²SCAN", "program": "The DFT code for the forces and phonopy 4.13 for the interpolation, with our own scripts for the force constants and sums", "known_error": "In our tests of r²SCAN on insulators without moments, the highest optical frequency at Γ, without any longitudinal shift, was typically 1.3% from the measured one (91 crystals) and the entropy at 298 K 1.2% (62), with nine in ten within about 6 and 4%, but one soft polar mode was 30% too low."}, "notes": ["The force constants are from frozen waves at 6 distinct wavevectors, on a superlattice that is at least 9 Å across.", "The LO–TO splitting is from Born charges and ε∞ found by perturbation theory with r²SCAN.", "The optical frequencies at Γ are without the shift of the longitudinal modes.", "On a superlattice under 10 Å across the displacements may be off by 5% or more, since it has few of the long waves on which they rest.", "The sums over the modes are given whether or not the crystal survives to each temperature, and leave out anharmonicity and thermal expansion.", "An instability between the calculated wavevectors could be missed, as could a weak one to a uniform strain.", "The Debye temperature is that of a Debye spectrum with the same mean frequency, and can lie far from the usual one, which rests on the sound waves.", "The dispersion's lines are in the reciprocal axes of the conventional cell, and run from Γ up to the wave that doubles the primitive cell. A point with * is interpolated, which is least sure for the lowest branches, and can make a real mode imaginary. At ζ = 0 the longitudinal modes have their shift for that direction. On a superlattice under 10 Å across, a low mode with * can be off by half or more, as one was in our test of HfVGe.", "Wavevectors q are in the reciprocal axes of the conventional cell. After ≡ comes the shortest equivalent one.", "The values leave out spin–orbit coupling.", "The remaining notes are on the crystal's structure and ground state.", "In a wide-gap oxide of Ti, V, Nb, Ta, Mo or W, the gap in r²SCAN is typically 0 to 15% below the measured edge of absorption, by our tests."], "structure": {"cell": {"a": 9.594, "b": 11.665, "c": 4.947, "beta": 90.96}, "sites": [["Li", "4e", 0, 0.1476, 0.25], ["In", "4e", 0, 0.6636, 0.25], ["W", "8f", 0.2421, 0.0899, 0.7474], ["O", "8f", 0.1288, 0.3175, 0.1038], ["O", "8f", 0.121, 0.1882, 0.5994], ["O", "8f", 0.1444, 0.4473, 0.5624], ["O", "8f", 0.1438, 0.0493, 0.0548]], "relaxed_in": "r²SCAN", "starting_structure": "a measured one from the Crystallography Open Database"}, "values": {"has_imaginary_modes": false, "highest_frequency_cm-1": 932, "optical_frequencies_at_gamma_cm-1": [72, 73, 89, 92, 105, 134, 138, 139, 145, 164, 170, 177, 179, 182, 194, 209, 211, 218, 229, 242, 246, 253, 256, 264, 272, 274, 279, 282, 294, 298, 307, 319, 322, 329, 338, 339, 346, 352, 354, 370, 401, 402, 410, 427, 432, 453, 456, 474, 491, 506, 512, 535, 544, 591, 626, 668, 672, 695, 697, 702, 719, 776, 782, 794, 879, 880, 893, 911, 920], "highest_longitudinal_frequency_at_gamma_cm-1": 930, "frequencies_at_zone_boundary_cm-1": {"q = (1, 0, 0) ≡ (0, 1, 0)": [44, 63, 71, 73, 76, 84, 96, 117, 125, 134, 141, 151, 163, 163, 167, 174, 178, 187, 206, 227, 231, 233, 242, 250, 253, 263, 269, 272, 277, 281, 292, 294, 306, 308, 316, 320, 321, 330, 338, 354, 375, 376, 382, 403, 411, 413, 422, 430, 445, 452, 456, 498, 504, 530, 538, 548, 588, 622, 673, 688, 693, 696, 723, 749, 779, 787, 792, 890, 895, 900, 929, 931], "q = (1/2, 1/2, 0)": [50, 51, 53, 62, 84, 87, 99, 100, 122, 137, 145, 148, 159, 165, 173, 178, 184, 190, 203, 216, 231, 234, 240, 243, 253, 259, 266, 283, 284, 286, 289, 299, 303, 304, 309, 311, 325, 332, 347, 350, 366, 379, 389, 390, 401, 404, 432, 442, 450, 458, 480, 489, 510, 514, 543, 547, 609, 611, 675, 680, 701, 705, 706, 724, 778, 780, 852, 864, 905, 905, 919, 926], "q = (1/2, 1/2, 1/2)": [66, 77, 87, 93, 94, 100, 112, 115, 131, 134, 146, 148, 159, 168, 176, 184, 189, 191, 208, 214, 219, 230, 236, 237, 247, 257, 259, 272, 281, 290, 294, 297, 306, 310, 321, 329, 337, 338, 340, 346, 363, 364, 382, 382, 403, 418, 418, 424, 448, 462, 470, 472, 532, 533, 533, 535, 628, 637, 670, 672, 708, 711, 736, 759, 772, 778, 821, 877, 887, 889, 901, 920], "q = (1, 0, 1/2)": [69, 69, 85, 85, 97, 97, 120, 120, 133, 133, 148, 148, 165, 165, 179, 179, 191, 191, 206, 206, 229, 229, 241, 241, 248, 248, 265, 265, 286, 286, 296, 296, 301, 301, 317, 317, 344, 344, 348, 348, 368, 368, 382, 382, 412, 412, 428, 428, 447, 447, 467, 467, 527, 527, 540, 540, 642, 642, 668, 668, 707, 707, 720, 720, 795, 795, 834, 834, 893, 893, 918, 918], "q = (0, 0, 1/2)": [79, 79, 86, 86, 102, 102, 105, 105, 132, 132, 144, 144, 159, 159, 179, 179, 199, 199, 206, 206, 225, 225, 237, 237, 252, 252, 269, 269, 286, 286, 303, 303, 314, 314, 317, 317, 325, 325, 354, 354, 359, 359, 376, 376, 402, 402, 427, 427, 456, 456, 479, 479, 528, 528, 536, 536, 630, 630, 673, 673, 721, 721, 733, 733, 797, 797, 839, 839, 894, 894, 906, 906]}, "dispersion_cm-1": {"(ζ, 0, 0)": {"ζ = 0": [0, 0, 0, 72, 73, 89, 92, 105, 134, 138, 143, 152, 164, 170, 177, 179, 182, 203, 209, 211, 218, 229, 243, 246, 253, 256, 272, 274, 275, 282, 283, 298, 307, 319, 321, 329, 338, 339, 346, 351, 352, 354, 370, 401, 402, 421, 427, 432, 456, 466, 474, 491, 506, 512, 544, 544, 603, 626, 668, 672, 695, 698, 702, 719, 776, 794, 879, 880, 893, 900, 913, 920], "ζ = 1/2*": [37, 45, 61, 68, 81, 88, 97, 97, 127, 130, 148, 151, 158, 170, 173, 173, 178, 195, 201, 215, 230, 231, 242, 242, 253, 263, 265, 281, 282, 287, 289, 292, 300, 301, 321, 322, 331, 339, 347, 352, 360, 367, 372, 404, 405, 423, 423, 434, 454, 459, 472, 491, 502, 518, 543, 548, 610, 612, 671, 679, 695, 703, 714, 720, 780, 781, 841, 888, 895, 906, 916, 928], "ζ = 1": [44, 63, 71, 73, 76, 84, 96, 117, 125, 134, 141, 151, 163, 163, 167, 174, 178, 187, 206, 227, 231, 233, 242, 250, 253, 263, 269, 272, 277, 281, 292, 294, 306, 308, 316, 320, 321, 330, 338, 354, 375, 376, 382, 403, 411, 413, 422, 430, 445, 452, 456, 498, 504, 530, 538, 548, 588, 622, 673, 688, 693, 696, 723, 749, 779, 787, 792, 890, 895, 900, 929, 931]}, "(0, ζ, 0)": {"ζ = 0": [0, 0, 0, 72, 73, 89, 92, 106, 134, 138, 139, 145, 170, 174, 177, 179, 182, 194, 211, 218, 221, 229, 242, 253, 254, 257, 264, 272, 275, 279, 282, 294, 298, 319, 320, 322, 329, 339, 341, 346, 352, 370, 378, 401, 402, 410, 432, 439, 453, 456, 474, 498, 512, 533, 535, 544, 591, 626, 672, 682, 697, 702, 719, 776, 777, 782, 794, 879, 888, 911, 920, 930], "ζ = 1/2*": [24, 42, 55, 72, 75, 87, 92, 114, 132, 133, 140, 153, 164, 166, 170, 176, 187, 188, 207, 221, 228, 231, 246, 246, 253, 264, 266, 271, 274, 281, 291, 298, 303, 308, 314, 319, 325, 328, 333, 360, 364, 383, 388, 391, 401, 402, 433, 443, 446, 453, 464, 502, 506, 531, 537, 546, 589, 624, 673, 685, 693, 700, 721, 757, 776, 790, 794, 884, 895, 905, 922, 931], "ζ = 1": [44, 63, 71, 73, 76, 84, 96, 117, 125, 134, 141, 151, 163, 163, 167, 174, 178, 187, 206, 227, 231, 233, 242, 250, 253, 263, 269, 272, 277, 281, 292, 294, 306, 308, 316, 320, 321, 330, 338, 354, 375, 376, 382, 403, 411, 413, 422, 430, 445, 452, 456, 498, 504, 530, 538, 548, 588, 622, 673, 688, 693, 696, 723, 749, 779, 787, 792, 890, 895, 900, 929, 931]}, "(0, 0, ζ)": {"ζ = 0": [0, 0, 0, 72, 73, 89, 92, 105, 134, 138, 139, 146, 164, 170, 177, 179, 182, 194, 209, 211, 218, 237, 243, 246, 253, 256, 264, 272, 275, 282, 294, 298, 307, 319, 320, 329, 338, 339, 346, 352, 354, 370, 376, 401, 402, 412, 427, 432, 453, 456, 474, 491, 506, 512, 544, 554, 626, 668, 672, 684, 695, 702, 719, 731, 776, 794, 846, 879, 880, 893, 913, 920], "ζ = 1/4*": [51, 52, 77, 81, 86, 89, 102, 108, 127, 142, 145, 146, 150, 159, 172, 179, 191, 197, 210, 210, 228, 229, 235, 241, 254, 259, 269, 271, 284, 285, 289, 300, 310, 314, 322, 327, 331, 337, 348, 356, 362, 369, 371, 387, 402, 409, 416, 434, 448, 468, 470, 484, 511, 520, 541, 549, 627, 645, 667, 689, 700, 714, 729, 732, 779, 800, 842, 863, 883, 896, 908, 916], "ζ = 1/2": [79, 79, 86, 86, 102, 102, 105, 105, 132, 132, 144, 144, 159, 159, 179, 179, 199, 199, 206, 206, 225, 225, 237, 237, 252, 252, 269, 269, 286, 286, 303, 303, 314, 314, 317, 317, 325, 325, 354, 354, 359, 359, 376, 376, 402, 402, 427, 427, 456, 456, 479, 479, 528, 528, 536, 536, 630, 630, 673, 673, 721, 721, 733, 733, 797, 797, 839, 839, 894, 894, 906, 906]}}, "density_of_states": {"bin_width_cm-1": 50, "percent_of_modes": [1, 8, 8, 9, 9, 11, 10, 7, 6, 5, 5, 0, 2, 3, 5, 3, 2, 3, 4]}, "mean_frequency_cm-1": 389, "mean_frequency_by_element_cm-1": {"Li": 283, "In": 168, "W": 195, "O": 478}, "debye_temperature_of_the_mean_frequency_K": 745, "widest_gap_cm-1": 33, "branch_groups": [{"branches": 56, "range_cm-1": [0, 555], "kinetic_energy_percent": {"O": 59, "W": 20, "In": 11, "Li": 11}}, {"branches": 16, "range_cm-1": [588, 932], "kinetic_energy_percent": {"O": 94}}], "zero_point_energy_meV_per_atom": 72.3, "vibrational_free_energy_meV_per_atom": {"50 K": 72, "100 K": 71, "200 K": 62, "298 K": 46, "600 K": -38, "1000 K": -203}, "vibrational_entropy_J_per_K_mol_atoms": {"50 K": 1.3, "100 K": 4.7, "200 K": 12.3, "298 K": 18.9, "600 K": 33.4, "1000 K": 45.4}, "isochoric_heat_capacity_J_per_K_mol_atoms": {"50 K": 2.8, "100 K": 7.5, "200 K": 14.5, "298 K": 18.4, "600 K": 22.7, "1000 K": 24.1}, "isochoric_specific_heat_at_298_K_J_per_g_K": 0.357, "mean_on_site_force_constant_N_per_m": {"Li": 35, "In": 249, "W": 771, "O": 265}, "rms_displacement_along_one_axis_at_298_K_Å": {"Li": 0.143, "In": 0.074, "W": 0.068, "O": 0.086}, "rms_displacement_along_one_axis_at_0_K_Å": {"Li": 0.097, "In": 0.034, "W": 0.028, "O": 0.055}, "rms_displacement_by_axis_at_298_K_Å": {"Li": {"a": 0.129, "b": 0.174, "c": 0.12}, "In": {"a": 0.067, "b": 0.079, "c": 0.077}, "W": {"a": 0.071, "b": 0.07, "c": 0.061}, "O": {"a": 0.084, "b": 0.09, "c": 0.084}}}, "ground_state": {"method": "r²SCAN", "program": "dft", "energy_above_hull_meV_per_atom": 0, "magnetic_order": "none"}, "notes_on_the_results": {"notes": ["The zone's boundary is listed only where a wave doubles the cell. The softest mode there has 69% of its kinetic energy on W and 20% on In, and moves the atoms mostly along a."]}, "run_times": {"this_property": ["r²SCAN single point (24 atoms, 48 k-points): 21 s on 4 vCPUs (AMD EPYC).", "r²SCAN single point, 167 runs: from 8 s (24 atoms, 48 k-points) to 25 s (48 atoms, 24 k-points) on 16 vCPUs (AMD EPYC), summing to 45 min.", "r²SCAN DFPT permittivity and Born charges with their ground state (24 atoms, 36 k-points, further k-points of its own for the field's response): 18 s on 16 vCPUs (AMD EPYC).", "phonopy, phonon spectrum and thermal properties from given force constants (24 atoms): 6 s on 4 vCPUs (AMD EPYC).", "phonopy, phonon density of states from given force constants (24 atoms): 3 s on 4 vCPUs (AMD EPYC).", "phonopy, phonon dispersion from given force constants (24 atoms): 1 s on 4 vCPUs (AMD EPYC).", "Together these used 12 vCPU-hours."]}}